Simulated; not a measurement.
{"formula": "Ba3Sr7Ca2", "space_group": "P2/m", "property": "magnetic ground state among collinear orders", "method": {"name": "r²SCAN", "program": "dft", "known_error": "On metals with no moment on V to Ni or in an f shell in our tests, it told rightly whether a magnet has a net moment or is an antiferromagnet in 4 of 7, gave moments to 7 of 18 that have no magnetic order, and made weak magnets' moments several times too large. Its competing phases and elements may have used any of our builds. Put on one zero, their energies agreed within 0.13 meV per atom in nine of ten, but about one magnetic run in fifty ended in another state."}, "notes": ["The moments are spins alone, and a site's is that within a sphere whose radius is about 0.4 of its atom's shortest bond.", "A label such as Ba1 counts that element's sites, in the structure's order."], "caution": "Some of these results are doubtful; see the notes after them.", "values": {"magnetic_order": "ferromagnetic", "kind_of_order_is_decided_in_this_method": true, "net_moment_μB_per_formula_unit": 0.08, "magnetisation_T": 0.001, "site_moments_μB": {"Ba1": 0.24, "Ba2": -0.11, "Sr1": 0.11, "Sr2": 0.03, "Sr3": -0.06}, "spin_polarisation_at_fermi_level_percent": -6, "list_of_orders": [{"order": "parallel spins on Ba1", "energy_meV_per_magnetic_atom": 0}, {"order": "the ground state's order", "energy_meV_per_magnetic_atom": 65}, {"order": "spins opposed in none of the Ba1–Ba1 pairs at 4.30 Å and all at 7.12 Å", "energy_meV_per_magnetic_atom": 85}]}, "structure": {"cell": {"a": 7.122, "b": 4.297, "c": 22.665, "beta": 93.15}, "sites": [["Ba", "1a", 0, 0, 0], ["Ba", "2n", 0.2787, 0.5, 0.64], ["Sr", "1e", 0.5, 0.5, 0], ["Sr", "2m", 0.2438, 0, 0.4613], ["Sr", "2m", 0.3176, 0, 0.8222], ["Sr", "2n", 0.1767, 0.5, 0.149], ["Ca", "2m", 0.2033, 0, 0.2935]], "relaxed_in": "r²SCAN", "starting_structure": "a calculated one from the Alexandria database"}, "ground_state": {"method": "r²SCAN", "program": "dft", "energy_above_hull_meV_per_atom": 63}, "notes_on_the_results": {"notes": ["By their coarse meshes of k-points, the list's energies can be several meV off.", "The polarisation is averaged over about 0.1 eV, and is negative since it favours the minority spin.", "The crystal's relaxation moved far from the starting structure.", "DFT often gives a metal weak moments that the real one lacks, so this one's may not be real.", "This is the lowest state found from ten collinear starts. The list's distances and energies, per magnetic atom, are from rougher runs with fewer k-points, on the structure relaxed from parallel spins. With the two compared states relaxed and with the full k-points, the best other state lies 23 meV per magnetic atom higher. The list leaves out further states, from +98 up. The atoms that count as magnetic here are 1/3 of the Ba."]}}